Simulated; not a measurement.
{"formula": "Hg2SiF8", "space_group": "C2/m", "property": "effective masses", "method": {"name": "r²SCAN without spin–orbit coupling or phonons, as the bare bands' conductivity masses, averaged over each edge's carriers at 300 K", "program": "The DFT code and BoltzTraP2 26.3.1", "known_error": "In our tests against HSE06 with spin–orbit coupling, r²SCAN's mean masses were 8% off for the electrons of 12 semiconductors and 13% off for the holes of nine, which were mostly too light."}, "notes": ["A carrier's mass is the harmonic mean over directions.", "The distance to the next band is the least at one k-point, among the states within 0.1 eV of the edge.", "Spin–orbit coupling on its heavy atoms can change the masses markedly.", "Values are capped at 50 mₑ. A heavier mass is only rough, and the interpolation's noise can make it far too light.", "Coordinates of k are in the reciprocal axes of the conventional cell.", "The remaining notes are on the crystal's structure and ground state.", "The gap of a halide in r²SCAN is typically 25 to 35% too narrow, by our tests.", "With spin–orbit coupling a gap in r²SCAN is usually too narrow, so it needn't be nearer the real one than the gap without."], "values": {"electron_mass_mₑ": 0.53, "electron_masses_by_direction_mₑ": {"along b": 0.64, "across that direction": 0.48}, "electron_density_of_states_mass_mₑ": 0.52, "effective_density_of_conduction_states_at_300_K_per_cm3": 9.5e+18, "conduction_bottom_at": "Γ", "distance_to_the_next_conduction_band_eV": 2.22, "hole_mass_mₑ": 2.6, "hole_masses_by_direction_mₑ": {"along c": 0.89, "normal to the bc plane": 42, "along b": "over 50"}, "hole_density_of_states_mass_mₑ": 16, "effective_density_of_valence_states_at_300_K_per_cm3": 1.7e+21, "valence_top_at": "near k = (0.6, 0.27, −0.35)", "distance_to_the_next_valence_band_eV": 0.18}, "structure": {"cell": {"a": 9.21, "b": 7.149, "c": 4.526, "beta": 99.38}, "sites": [["Hg", "4i", 0.347, 0, 0.1911], ["Si", "2a", 0, 0, 0], ["F", "4i", 0.1197, 0, 0.3266], ["F", "4i", 0.4035, 0, 0.7151], ["F", "8j", 0.1059, 0.1658, 0.8717]], "relaxed_in": "r²SCAN", "starting_structure": "a calculated one from the Alexandria database"}, "ground_state": {"method": "r²SCAN", "program": "dft", "energy_above_hull_meV_per_atom": 31, "magnetic_order": "none"}, "notes_on_the_results": {"notes": ["Holes, whose edge lies at a point near k = (0.6, 0.27, −0.35): 0.89 mₑ along c, 42.3 normal to the bc plane and 400 along b, with a harmonic mean of 2.61. Their density-of-states mass, with all bands and valleys, is 16.4 mₑ. At the edge's own wavevector, the next band lies 0.59 eV lower. Among the states within 0.1 eV of the edge, that vertical distance falls to about 0.18 eV."]}, "run_times": {"this_property": ["r²SCAN single point with band energies, 2 runs (11 atoms, 64 k-points): 11 s (bands at 116 k-points) and 11 s (bands at 1 k-point) on 4 vCPUs (Intel Xeon).", "r²SCAN single point with band energies, 4 runs (11 atoms, 64 k-points): from 9 s (bands at 298 k-points) to 13 s (bands at 320 k-points) on 16 vCPUs (Intel Xeon), summing to 46 s.", "BoltzTraP2, band interpolation and Boltzmann transport (11 atoms, 3 bands, 640 irreducible k-points): 8 s on 4 vCPUs (AMD EPYC).", "Together these used 14 vCPU-minutes."]}}